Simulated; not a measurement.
{"formula": "Au2(SeO3)2(SeO4)", "space_group": "Cmc2_1", "property": "point defect", "of": {"defect": "K on Au's site"}, "method": {"name": "r²SCAN+rVV10 supercell at one k-point, searched from several starting structures in PBEsol, relaxed in VASP, given its energies by single points in our DFT code, corrected for its size, and set against HSE06's band edges", "program": "VASP 6.6.1 for the supercells' structures, with our DFT code for their energies, our DFT code for the band edges and the permittivity, and pydefect 0.10.1 for the correction", "known_error": "This sort of defect wasn't checked systematically, but donors' levels deeper than 0.1 eV were 0.4 eV from measured ones on average, and anion vacancies' 0.6 eV; formation energies were 0.5 eV off for Schottky and Frenkel pairs, nearly all in halides, and a like calculation of neutral oxygen vacancies was 0.8 eV off. All those tests but the oxygen vacancies' had VASP's energies for the supercells, and not our DFT code's. The cells weren't relaxed again in our DFT code, which would usually change the energies only slightly."}, "notes": ["Charges from +2 to −2 were calculated, in a supercell of 90 atoms whose images lie 10.4 Å apart. There, at one mean-value k-point, away from Γ, VASP relaxed 24 defect structures with PBEsol, and then, with r²SCAN+rVV10, the best at each charge that the defect held. A relaxation stops, often at its first step in the second functional, once it is predicted to gain under 4 meV more in the first or 8 meV in the second, and that gain is counted. One that runs out of steps may have up to 50 meV left. The size correction (after Kumagai and Oba) uses a static permittivity of 4.3 to 8.4 by axis.", "The remaining notes are on the crystal's structure and ground state.", "In our tests on compounds of Rh, Ir, Pd, Pt or Au with oxygen or a halogen, the gap in r²SCAN+rVV10 was typically 30 to 50% narrower than HSE06's, which may itself be too wide."], "caution": "Some of these results are doubtful; see the notes after them.", "structure": {"cell": {"a": 16.738, "b": 6.293, "c": 8.269}, "sites": [["Au", "8b", 0.1597, 0.0324, 0], ["Se", "4a", 0, 0.1351, 0.6558], ["Se", "8b", 0.1605, 0.4587, 0.3785], ["O", "4a", 0, 0.2349, 0.476], ["O", "4a", 0, 0.2897, 0.8111], ["O", "8b", 0.0793, 0.0362, 0.1783], ["O", "8b", 0.1533, 0.3461, 0.0219], ["O", "8b", 0.1698, 0.2776, 0.535], ["O", "8b", 0.2402, 0.0287, 0.8212]], "relaxed_in": "r²SCAN+rVV10", "starting_structure": "a measured one from the Crystallography Open Database"}, "values": {"host_band_gap_eV": 2.67, "stable_charges": [1, -1, -2], "further_charges_may_be_stable": true, "transition_levels": [{"charges": "+1/-1", "above_valence_band_eV": null, "below_conduction_band_eV": null}, {"charges": "-1/-2", "above_valence_band_eV": 1.89, "below_conduction_band_eV": 0.78}], "formation_energy_with_fermi_level_at_valence_band_top_eV": {"+1": 3.36, "-1": 5.42, "-2": 7.3}, "formation_energy_with_fermi_level_in_mid_gap_eV": 4.08, "growth_for_these_energies": {"chemical_potentials_from_elements_at_0_K_eV": {"K": -4.71, "Au": -0.43}, "in_equilibrium_with": ["solid Au₂O₃ from the Materials Project", "solid Au₂(Se₂O₅)(SeO₃)₂ from the Materials Project", "solid KAu(SeO₄)₂ (structure by analogy)"]}, "unpaired_electrons": {"+1": 1, "-1": 1, "-2": 0}}, "ground_state": {"method": "r²SCAN+rVV10", "program": "our DFT code", "energy_above_hull_meV_per_atom": 8, "magnetic_order": "none"}, "notes_on_the_results": {"notes": ["Aligned by the mean electrostatic potential, HSE06's valence-band top lies 0.86 eV below r²SCAN+rVV10's, and its conduction-band bottom 0.47 eV above r²SCAN+rVV10's, whose gap is 1.34 eV with the supercell's settings. These values leave out spin–orbit coupling, which widens the ground state's gap by 0.08 eV. Unless it is said below, a deep level stays put while those edges move, so its depth changes by that edge's shift.", "The formation energies and levels are from single points in our DFT code with r²SCAN+rVV10, at the same k-point, on the structures that VASP relaxed: the perfect cell's and the defect's at charges of +2, +1, 0, −1 and −2. The elements' energies are our DFT code's too, as the chemical potentials are. The structures, the spins, the orbitals that decide which states count and the relaxation that follows a capture are VASP's. So are r²SCAN's own gap and band edges above.", "It isn't clear whether one of its orbitals shifts with a band edge from r²SCAN to HSE06, which leaves its donor level (between 1.64 and 2.07 eV below the conduction-band bottom) and its acceptor level (between 1.03 and 1.46 eV above the valence-band top) unsettled.", "At a charge of −1, with one unpaired electron and 79% of the atoms' spin on two O, it has 7 O at 2.47 to 2.75 Å, where Au had 4 O at 1.99 Å, and lies 0.5 Å off the site, and one O atom has moved 1.3 Å off its site. At a charge of +1, with one unpaired electron and 44% of the atoms' spin on one O, it has 9 O at 2.58 to 3.10 Å, where Au had 5 O at 1.98 to 3.11 Å (of which 1 O is now 3.29 Å away), and lies 1.3 Å off the site, and 2 O atoms have moved 1.4 to 1.6 Å off their sites, and two O have formed a bond of 1.43 Å. At a charge of −2, it has 7 O at 2.43 to 2.77 Å, where Au had 4 O at 1.99 Å, and lies 0.9 Å off the site.", "By these energies the crystal can't form from O₂ at 1000 K and 1 bar (−1.10 eV for O), so, of the growths that its competing phases allow, the one that needs the least of that gas is taken, whether or not it is the best. These energies put the crystal 4 meV per atom above its competing phases of other formulas, which is within the functional's error, so it is taken as level with them, which narrows the chemical potentials' range or fixes them.", "The following capture's numbers are only for information, and aren't settled, since the energy of one of its two charges isn't. At a charge of 0 the defect can capture a hole from the valence-band top, which frees 1.46 eV. Its luminescence isn't settled, since with the atoms held the charge of +1 didn't stay on the defect, so these numbers are only for information. The relaxation is −0.06 eV within the cell, and −0.03 eV with the correction for its size, which would put the emission's peak at 1.49 eV. This capture is at the level (+1/0), 1.46 eV above the valence-band top and 1.21 eV below the conduction-band bottom. That isn't among the levels above, since the state at a charge of 0 misses being stable by 0.43 eV where it comes nearest. In that state, with two unpaired electrons and 59% of the atoms' spin on three O, it has 7 O at 2.48 to 2.80 Å, where Au had 4 O at 1.99 Å, and lies 0.5 Å off the site, and 2 O atoms have moved 1.1 to 1.2 Å off their sites.", "These numbers aren't settled, and are only for information. With the Fermi level at the valence-band top, the formation energy came out at 4.82 eV at a charge of 0. Counted from the valence-band top, the runs put the level (+1/−1) at 1.03 eV.", "With the Fermi level at the valence-band top, the formation energy is 4.71 eV at a charge of +2. By these runs that charge is never stable, and in a larger cell the defect may not keep it.", "Each charge's spin was chosen at a k-point that splits degenerate levels, and in PBEsol unless another came close there, so a higher one may be the true one. An electron that might trap itself beside it wasn't sought. This K has its usual valence at a charge of 0, so at −2 the last electrons may be trapped on the host's atoms beside it. Only the nearest neighbours are listed, so longer bonds may be left out. HSE06 often makes so wide a gap too narrow, by a few tenths of an eV or, in the widest, by over 2 eV, so levels may lie further from one edge or both than is given, and one just inside the true gap may be missed. The edges' error also passes into the formation energies of charged states, and of those with a shallow or localised carrier."]}, "run_times": {"this_property": ["Our DFT code, r²SCAN single point (30 atoms, 24 k-points): 29 s on 4 vCPUs (AMD EPYC).", "Our DFT code, r²SCAN single point (30 atoms, 96 k-points): 18 s on 16 vCPUs (AMD EPYC).", "Our DFT code, r²SCAN single point with band energies (30 atoms, 24 k-points, bands at 49 k-points): 26 s on 16 vCPUs (AMD EPYC).", "Our DFT code, r²SCAN single point with band energies, 2 runs (30 atoms): 30 s (24 k-points, bands at 8 k-points) and 31 s (48 k-points, bands at 4 k-points) on 4 vCPUs.", "Our DFT code, HSE06 single point (30 atoms, 48 k-points): 2.3 min on 32 vCPUs (AMD EPYC).", "Our DFT code, r²SCAN DFPT Γ-point phonons, permittivity and Born charges with their ground state (30 atoms, 48 k-points, further k-points of its own for the field's response): 12 s on one H100 GPU.", "pydefect, finite-size charge corrections, 25 runs: 2 to 4 s each on 4 vCPUs, summing to 61 s.", "Our DFT code, r²SCAN+rVV10 single point, 6 runs (90 atoms, 1 k-point): from 22 s (charged cell) to 2.5 min (spin-polarised, charged cell) on 4 vCPUs (Intel Xeon), summing to 7.2 min.", "Our DFT code, r²SCAN+rVV10 single point with band energies (30 atoms, 48 k-points, bands at 4 k-points): 30 s on 4 vCPUs (Intel Xeon).", "Its runs, timed or not, include those on the perfect crystal, and any on an element, but not those behind its hull of competing phases."]}}